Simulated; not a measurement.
{"formula": "Y2PdCuGa4", "space_group": "Amm2", "property": "plasma frequency and Fermi velocity", "method": {"name": "r²SCAN", "program": "The DFT code and BoltzTraP2 26.3.1", "known_error": "In our tests on 28 metals, its plasma frequencies missed the measured ones by 13% in the median and were mostly too high, most of all in the magnets Fe and FeSn, at 1.7 and 2.6 times the measured."}, "notes": ["BoltzTraP2 interpolated the bands from 1623 irreducible k-points. The sums over the Fermi surface are at 300 K, without spin–orbit coupling. The plasma frequency is Drude's, unscreened. All electrons are taken to have one mean free path λ, which isn't calculated. Correlations that make electrons heavier are left out."], "structure": {"cell": {"a": 6.549, "b": 4.351, "c": 10.064}, "sites": [["Y", "2a", 0, 0, 0], ["Y", "2b", 0.5, 0, 0.1736], ["Pd", "2a", 0, 0, 0.2895], ["Cu", "2b", 0.5, 0, 0.8823], ["Ga", "4c", 0.1991, 0, 0.7151], ["Ga", "4c", 0.3069, 0, 0.4595]], "relaxed_in": "r²SCAN", "starting_structure": "a calculated one from the Open Quantum Materials Database"}, "values": {"plasma_frequency_eV": 3.32, "rms_fermi_velocity_1e5_m_per_s": 5.28, "resistivity_times_mean_free_path_1e-16_ohm_m2": 26.1, "lowest_plasma_frequency_eV": 2.72, "highest_plasma_frequency_eV": 3.64, "resistivity_times_mean_free_path_along_best_axis_1e-16_ohm_m2": 21.8, "resistivity_times_mean_free_path_along_worst_axis_1e-16_ohm_m2": 34.0}, "ground_state": {"method": "r²SCAN", "program": "dft", "energy_above_hull_meV_per_atom": 12, "magnetic_order": "none"}, "notes_on_the_results": {"notes": ["The plasma frequency is 3.64 eV along b, 3.53 along c and 2.72 along a, with a root mean square of 3.32. On their own k-mesh, these sums have 0.27 states per eV and atom at the Fermi level.", "The resistivity times λ is 21.8 × 10⁻¹⁶ Ω m² along b, 25.2 along c and 34.0 along a, with a harmonic mean of 26.1."]}, "run_times": {"this_property": ["r²SCAN single point with band energies (8 atoms, 288 k-points, bands at 108 k-points): 28 s on 4 vCPUs (AMD EPYC).", "r²SCAN single point with band energies, 6 runs (8 atoms, 288 k-points): from 14 s (bands at 240 k-points) to 43 s (bands at 1,623 k-points) on 16 vCPUs (AMD EPYC), summing to 2.3 min.", "BoltzTraP2, band interpolation and Boltzmann transport, 4 runs (8 atoms, 5 bands): from 7 s (108 irreducible k-points) to 20 s (1,623 irreducible k-points) on 4 vCPUs (Intel Xeon), summing to 43 s.", "Together these used 41 vCPU-minutes."]}}